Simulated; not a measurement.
{"series": "dissociative adsorption, as the face changes (reaction: GeH₄(g) → GeH₃* + H*; crystal: Si; cover of the other sites: H; site's atoms: Si and Ge)", "what_changes": "the face", "about": "These values are gathered from the members' own records, and the series may have further members that aren't given here. A pair of members is compared in the methods that have both. The methods disagree on it if two put it in opposite orders, each by more than any stated margin, and it's otherwise too close to tell if one is within that margin. Signs are counted likewise. A percentage is null where the mean size is within the margin. Agreement between methods doesn't show that they're right.", "quantities": [{"quantity": "the barrier from the lowest earlier minimum on the surface to the saddle, in eV", "methods_and_checks": [{"for": ["(001)-2×1 with rebonded SB steps, at two neighbouring rebonded atoms at a step's foot (bare Si and bare Ge)"], "about": "Plane-wave PAW DFT on slabs in the DFT code, with no zero-point terms. A learned potential proposed the structures, r²SCAN+rVV10 converged them, and any other method is a single point on those. This sort of step missed our check against measurements. Against 3 measured activation energies of hydrides' and HCl's sticking on Si(001) and Ge(001), with zero-point terms added and the lowest of our mechanisms for each, r²SCAN+rVV10 was off by 0.33 eV on average (98% of their mean size), and too low in each. On the same structures the error was 0.26 eV (77%) in HSE06-D3(BJ), 0.21 eV (62%) in rev-vdW-DF2, 0.19 eV (57%) in RPBE. An apparent activation energy of sticking is only a rough measure of the saddle's energy from the gas. RPBE has no dispersion term, so can put a state that dispersion binds, as it does a large adsorbed molecule, far too high. The methods' agreement is therefore also counted without it."}, {"for": ["(001)-2×1, at the two atoms of one dimer (bare Si and bare Ge)", "(110), at two bonded surface atoms (bare Si and bare Ge)"], "about": "Plane-wave PAW DFT on slabs in the DFT code, with no zero-point terms. A learned potential proposed the structures, r²SCAN+rVV10 converged them, and any other method is a single point on those. This sort of step missed our check against measurements. Against 3 measured activation energies of hydrides' and HCl's sticking on Si(001) and Ge(001), with zero-point terms added and the lowest of our mechanisms for each, r²SCAN+rVV10 was off by 0.33 eV on average (98% of their mean size), and too low in each. On the same structures the error was 0.26 eV (77%) in HSE06-D3(BJ), 0.21 eV (62%) in rev-vdW-DF2, 0.19 eV (57%) in RPBE. An apparent activation energy of sticking is only a rough measure of the saddle's energy from the gas. RPBE has no dispersion term, so can put a state that dispersion binds, as it does a large adsorbed molecule, far too high. The methods' agreement is therefore also counted without it. A value “on a cluster” is a hybrid's on the slab, corrected to the named method on a cluster that is cut from it, and so isn't independent of that hybrid's."}], "members": [{"member": "(001)-2×1 with rebonded SB steps, at two neighbouring rebonded atoms at a step's foot (bare Si and bare Ge)", "r²SCAN+rVV10": 0.1, "HSE06-D3(BJ)": 0.16, "rev-vdW-DF2": 0.12, "RPBE": 0.09}, {"member": "(001)-2×1, at the two atoms of one dimer (bare Si and bare Ge)", "r²SCAN+rVV10": 0.37, "CCSD(T) on a cluster": 0.49, "HSE06-D3(BJ)": 0.38, "rev-vdW-DF2": 0.42, "RPBE": 0.43, "ωB97M-V": 0.51}, {"member": "(110), at two bonded surface atoms (bare Si and bare Ge)", "note": "Its value was withheld."}], "agreement": {"margin": 0.03, "all methods but RPBE and CCSD(T) on a cluster": {"on_each_member's_sign": {"agree": 2, "disagree": 0}, "on_each_pair's_order": {"agree": 1, "disagree": 0}}, "all methods": {"on_each_member's_sign": {"agree": 2, "disagree": 0}, "on_each_pair's_order": {"agree": 1, "disagree": 0}}, "HSE06-D3(BJ) against r²SCAN+rVV10": {"on_each_member's_sign": {"agree": 2, "disagree": 0}, "on_each_pair's_order": {"agree": 1, "disagree": 0}, "mean_difference": 0.035, "mean_absolute_difference_as_percent_of_the_mean_size": 14.9, "mean_absolute_difference_in_changes_between_members_as_percent_of_their_mean_size": 18.5}, "rev-vdW-DF2 against r²SCAN+rVV10": {"on_each_member's_sign": {"agree": 2, "disagree": 0}, "on_each_pair's_order": {"agree": 1, "disagree": 0}, "mean_difference": 0.035, "mean_absolute_difference_as_percent_of_the_mean_size": 14.9, "mean_absolute_difference_in_changes_between_members_as_percent_of_their_mean_size": 11.1}, "RPBE against r²SCAN+rVV10": {"on_each_member's_sign": {"agree": 2, "disagree": 0}, "on_each_pair's_order": {"agree": 1, "disagree": 0}, "mean_difference": 0.025, "mean_absolute_difference_as_percent_of_the_mean_size": 14.9, "mean_absolute_difference_in_changes_between_members_as_percent_of_their_mean_size": 25.9}}}, {"quantity": "the largest rise on the whole way from the reactants to the products, any desorption included, in eV", "methods_and_checks": [{"for": ["(001)-2×1 with rebonded SB steps, at two neighbouring rebonded atoms at a step's foot (bare Si and bare Ge)"], "about": "Plane-wave PAW DFT on slabs in the DFT code, with no zero-point terms. A learned potential proposed the structures, r²SCAN+rVV10 converged them, and any other method is a single point on those. This sort of step missed our check against measurements. Against 3 measured activation energies of hydrides' and HCl's sticking on Si(001) and Ge(001), with zero-point terms added and the lowest of our mechanisms for each, r²SCAN+rVV10 was off by 0.33 eV on average (98% of their mean size), and too low in each. On the same structures the error was 0.26 eV (77%) in HSE06-D3(BJ), 0.21 eV (62%) in rev-vdW-DF2, 0.19 eV (57%) in RPBE. An apparent activation energy of sticking is only a rough measure of the saddle's energy from the gas. RPBE has no dispersion term, so can put a state that dispersion binds, as it does a large adsorbed molecule, far too high. The methods' agreement is therefore also counted without it."}, {"for": ["(001)-2×1, at the two atoms of one dimer (bare Si and bare Ge)", "(110), at two bonded surface atoms (bare Si and bare Ge)"], "about": "Plane-wave PAW DFT on slabs in the DFT code, with no zero-point terms. A learned potential proposed the structures, r²SCAN+rVV10 converged them, and any other method is a single point on those. This sort of step missed our check against measurements. Against 3 measured activation energies of hydrides' and HCl's sticking on Si(001) and Ge(001), with zero-point terms added and the lowest of our mechanisms for each, r²SCAN+rVV10 was off by 0.33 eV on average (98% of their mean size), and too low in each. On the same structures the error was 0.26 eV (77%) in HSE06-D3(BJ), 0.21 eV (62%) in rev-vdW-DF2, 0.19 eV (57%) in RPBE. An apparent activation energy of sticking is only a rough measure of the saddle's energy from the gas. RPBE has no dispersion term, so can put a state that dispersion binds, as it does a large adsorbed molecule, far too high. The methods' agreement is therefore also counted without it. A value “on a cluster” is a hybrid's on the slab, corrected to the named method on a cluster that is cut from it, and so isn't independent of that hybrid's."}], "members": [{"member": "(001)-2×1 with rebonded SB steps, at two neighbouring rebonded atoms at a step's foot (bare Si and bare Ge)", "r²SCAN+rVV10": 0.1, "HSE06-D3(BJ)": 0.16, "rev-vdW-DF2": 0.12, "RPBE": 0.09}, {"member": "(001)-2×1, at the two atoms of one dimer (bare Si and bare Ge)", "r²SCAN+rVV10": 0.37, "CCSD(T) on a cluster": 0.49, "HSE06-D3(BJ)": 0.38, "rev-vdW-DF2": 0.42, "RPBE": 0.43, "ωB97M-V": 0.51}, {"member": "(110), at two bonded surface atoms (bare Si and bare Ge)", "note": "Its value was withheld."}], "agreement": {"margin": 0.03, "all methods but RPBE and CCSD(T) on a cluster": {"on_each_member's_sign": {"agree": 2, "disagree": 0}, "on_each_pair's_order": {"agree": 1, "disagree": 0}}, "all methods": {"on_each_member's_sign": {"agree": 2, "disagree": 0}, "on_each_pair's_order": {"agree": 1, "disagree": 0}}, "HSE06-D3(BJ) against r²SCAN+rVV10": {"on_each_member's_sign": {"agree": 2, "disagree": 0}, "on_each_pair's_order": {"agree": 1, "disagree": 0}, "mean_difference": 0.035, "mean_absolute_difference_as_percent_of_the_mean_size": 14.9, "mean_absolute_difference_in_changes_between_members_as_percent_of_their_mean_size": 18.5}, "rev-vdW-DF2 against r²SCAN+rVV10": {"on_each_member's_sign": {"agree": 2, "disagree": 0}, "on_each_pair's_order": {"agree": 1, "disagree": 0}, "mean_difference": 0.035, "mean_absolute_difference_as_percent_of_the_mean_size": 14.9, "mean_absolute_difference_in_changes_between_members_as_percent_of_their_mean_size": 11.1}, "RPBE against r²SCAN+rVV10": {"on_each_member's_sign": {"agree": 2, "disagree": 0}, "on_each_pair's_order": {"agree": 1, "disagree": 0}, "mean_difference": 0.025, "mean_absolute_difference_as_percent_of_the_mean_size": 14.9, "mean_absolute_difference_in_changes_between_members_as_percent_of_their_mean_size": 25.9}}}, {"quantity": "the saddle's energy from the gas, in eV", "methods_and_checks": [{"for": ["(001)-2×1 with rebonded SB steps, at two neighbouring rebonded atoms at a step's foot (bare Si and bare Ge)"], "about": "Plane-wave PAW DFT on slabs in the DFT code, with no zero-point terms. A learned potential proposed the structures, r²SCAN+rVV10 converged them, and any other method is a single point on those. This sort of step missed our check against measurements. Against 3 measured activation energies of hydrides' and HCl's sticking on Si(001) and Ge(001), with zero-point terms added and the lowest of our mechanisms for each, r²SCAN+rVV10 was off by 0.33 eV on average (98% of their mean size), and too low in each. On the same structures the error was 0.26 eV (77%) in HSE06-D3(BJ), 0.21 eV (62%) in rev-vdW-DF2, 0.19 eV (57%) in RPBE. An apparent activation energy of sticking is only a rough measure of the saddle's energy from the gas. RPBE has no dispersion term, so can put a state that dispersion binds, as it does a large adsorbed molecule, far too high. The methods' agreement is therefore also counted without it."}, {"for": ["(001)-2×1, at the two atoms of one dimer (bare Si and bare Ge)", "(110), at two bonded surface atoms (bare Si and bare Ge)"], "about": "Plane-wave PAW DFT on slabs in the DFT code, with no zero-point terms. A learned potential proposed the structures, r²SCAN+rVV10 converged them, and any other method is a single point on those. This sort of step missed our check against measurements. Against 3 measured activation energies of hydrides' and HCl's sticking on Si(001) and Ge(001), with zero-point terms added and the lowest of our mechanisms for each, r²SCAN+rVV10 was off by 0.33 eV on average (98% of their mean size), and too low in each. On the same structures the error was 0.26 eV (77%) in HSE06-D3(BJ), 0.21 eV (62%) in rev-vdW-DF2, 0.19 eV (57%) in RPBE. An apparent activation energy of sticking is only a rough measure of the saddle's energy from the gas. RPBE has no dispersion term, so can put a state that dispersion binds, as it does a large adsorbed molecule, far too high. The methods' agreement is therefore also counted without it. A value “on a cluster” is a hybrid's on the slab, corrected to the named method on a cluster that is cut from it, and so isn't independent of that hybrid's."}], "members": [{"member": "(001)-2×1 with rebonded SB steps, at two neighbouring rebonded atoms at a step's foot (bare Si and bare Ge)", "r²SCAN+rVV10": -0.26, "HSE06-D3(BJ)": -0.33, "rev-vdW-DF2": -0.44, "RPBE": -0.03}, {"member": "(001)-2×1, at the two atoms of one dimer (bare Si and bare Ge)", "r²SCAN+rVV10": -0.02, "CCSD(T) on a cluster": 0.14, "HSE06-D3(BJ)": -0.09, "rev-vdW-DF2": 0.06, "RPBE": 0.43, "ωB97M-V": 0.07}, {"member": "(110), at two bonded surface atoms (bare Si and bare Ge)", "note": "Its value was withheld."}], "agreement": {"margin": 0.03, "all methods but RPBE and CCSD(T) on a cluster": {"on_each_member's_sign": {"agree": 1, "disagree": 1}, "on_each_pair's_order": {"agree": 1, "disagree": 0}}, "all methods": {"on_each_member's_sign": {"agree": 0, "disagree": 1, "too_close_to_tell": 1}, "on_each_pair's_order": {"agree": 1, "disagree": 0}}, "HSE06-D3(BJ) against r²SCAN+rVV10": {"on_each_member's_sign": {"agree": 1, "disagree": 0, "too_close_to_tell": 1}, "on_each_pair's_order": {"agree": 1, "disagree": 0}, "mean_difference": -0.07, "mean_absolute_difference_as_percent_of_the_mean_size": 50.0, "mean_absolute_difference_in_changes_between_members_as_percent_of_their_mean_size": 0.0}, "rev-vdW-DF2 against r²SCAN+rVV10": {"on_each_member's_sign": {"agree": 1, "disagree": 0, "too_close_to_tell": 1}, "on_each_pair's_order": {"agree": 1, "disagree": 0}, "mean_difference": -0.05, "mean_absolute_difference_as_percent_of_the_mean_size": 92.9, "mean_absolute_difference_in_changes_between_members_as_percent_of_their_mean_size": 108.3}, "RPBE against r²SCAN+rVV10": {"on_each_member's_sign": {"agree": 0, "disagree": 0, "too_close_to_tell": 2}, "on_each_pair's_order": {"agree": 1, "disagree": 0}, "mean_difference": 0.34, "mean_absolute_difference_as_percent_of_the_mean_size": 242.9, "mean_absolute_difference_in_changes_between_members_as_percent_of_their_mean_size": 91.7}}}, {"quantity": "the adsorption energy, in eV", "methods_and_checks": [{"for": ["(001)-2×1 with rebonded SB steps, at two neighbouring rebonded atoms at a step's foot (bare Si and bare Ge)"], "about": "Plane-wave PAW DFT on slabs in the DFT code, with no zero-point terms. A learned potential proposed the structures, r²SCAN+rVV10 converged them, and any other method is a single point on those. This sort of step missed our check against measurements. Against 3 measured activation energies of hydrides' and HCl's sticking on Si(001) and Ge(001), with zero-point terms added and the lowest of our mechanisms for each, r²SCAN+rVV10 was off by 0.33 eV on average (98% of their mean size), and too low in each. On the same structures the error was 0.26 eV (77%) in HSE06-D3(BJ), 0.21 eV (62%) in rev-vdW-DF2, 0.19 eV (57%) in RPBE. An apparent activation energy of sticking is only a rough measure of the saddle's energy from the gas. RPBE has no dispersion term, so can put a state that dispersion binds, as it does a large adsorbed molecule, far too high. The methods' agreement is therefore also counted without it."}, {"for": ["(001)-2×1, at the two atoms of one dimer (bare Si and bare Ge)", "(110), at two bonded surface atoms (bare Si and bare Ge)"], "about": "Plane-wave PAW DFT on slabs in the DFT code, with no zero-point terms. A learned potential proposed the structures, r²SCAN+rVV10 converged them, and any other method is a single point on those. This sort of step missed our check against measurements. Against 3 measured activation energies of hydrides' and HCl's sticking on Si(001) and Ge(001), with zero-point terms added and the lowest of our mechanisms for each, r²SCAN+rVV10 was off by 0.33 eV on average (98% of their mean size), and too low in each. On the same structures the error was 0.26 eV (77%) in HSE06-D3(BJ), 0.21 eV (62%) in rev-vdW-DF2, 0.19 eV (57%) in RPBE. An apparent activation energy of sticking is only a rough measure of the saddle's energy from the gas. RPBE has no dispersion term, so can put a state that dispersion binds, as it does a large adsorbed molecule, far too high. The methods' agreement is therefore also counted without it. A value “on a cluster” is a hybrid's on the slab, corrected to the named method on a cluster that is cut from it, and so isn't independent of that hybrid's."}], "members": [{"member": "(001)-2×1 with rebonded SB steps, at two neighbouring rebonded atoms at a step's foot (bare Si and bare Ge)", "r²SCAN+rVV10": -0.36, "HSE06-D3(BJ)": -0.48, "rev-vdW-DF2": -0.55, "RPBE": -0.12}, {"member": "(001)-2×1, at the two atoms of one dimer (bare Si and bare Ge)", "r²SCAN+rVV10": -0.39, "CCSD(T) on a cluster": -0.35, "HSE06-D3(BJ)": -0.47, "rev-vdW-DF2": -0.36, "RPBE": 0.0, "ωB97M-V": -0.44}, {"member": "(110), at two bonded surface atoms (bare Si and bare Ge)", "note": "Its own record lists a doubt. Its reaction energy is for the product in which GeH₃ goes to the Ge atom and H to the Si atom, and its other values are for a path on which GeH₃ goes to the Si atom and H to the Ge atom.", "r²SCAN+rVV10": -0.38, "CCSD(T) on a cluster": -0.33, "HSE06-D3(BJ)": -0.47, "rev-vdW-DF2": -0.34, "RPBE": 0.15, "ωB97M-V on a cluster": -0.4}], "agreement": {"margin": 0.03, "all methods but RPBE and CCSD(T) on a cluster and ωB97M-V on a cluster": {"on_each_member's_sign": {"agree": 3, "disagree": 0}, "on_each_pair's_order": {"agree": 0, "disagree": 0, "too_close_to_tell": 3}}, "all methods": {"on_each_member's_sign": {"agree": 1, "disagree": 1, "too_close_to_tell": 1}, "on_each_pair's_order": {"agree": 0, "disagree": 0, "too_close_to_tell": 3}}, "HSE06-D3(BJ) against r²SCAN+rVV10": {"on_each_member's_sign": {"agree": 3, "disagree": 0}, "on_each_pair's_order": {"agree": 0, "disagree": 0, "too_close_to_tell": 3}, "mean_difference": -0.0967, "mean_absolute_difference_as_percent_of_the_mean_size": 25.7, "mean_absolute_difference_in_changes_between_members_as_percent_of_their_mean_size": null}, "rev-vdW-DF2 against r²SCAN+rVV10": {"on_each_member's_sign": {"agree": 3, "disagree": 0}, "on_each_pair's_order": {"agree": 0, "disagree": 0, "too_close_to_tell": 3}, "mean_difference": -0.04, "mean_absolute_difference_as_percent_of_the_mean_size": 23.0, "mean_absolute_difference_in_changes_between_members_as_percent_of_their_mean_size": null}, "RPBE against r²SCAN+rVV10": {"on_each_member's_sign": {"agree": 1, "disagree": 1, "too_close_to_tell": 1}, "on_each_pair's_order": {"agree": 0, "disagree": 0, "too_close_to_tell": 3}, "mean_difference": 0.387, "mean_absolute_difference_as_percent_of_the_mean_size": 102.7, "mean_absolute_difference_in_changes_between_members_as_percent_of_their_mean_size": null}, "CCSD(T) on a cluster against r²SCAN+rVV10": {"on_each_member's_sign": {"agree": 2, "disagree": 0}, "on_each_pair's_order": {"agree": 0, "disagree": 0, "too_close_to_tell": 1}, "mean_difference": 0.045, "mean_absolute_difference_as_percent_of_the_mean_size": 11.7, "mean_absolute_difference_in_changes_between_members_as_percent_of_their_mean_size": null}}}, {"quantity": "the reaction energy, in eV", "methods_and_checks": [{"for": ["(001)-2×1 with rebonded SB steps, at two neighbouring rebonded atoms at a step's foot (bare Si and bare Ge)"], "about": "Plane-wave PAW DFT on slabs in the DFT code, with no zero-point terms. A learned potential proposed the structures, r²SCAN+rVV10 converged them, and any other method is a single point on those. This sort of step missed our check against measurements. Against 3 measured activation energies of hydrides' and HCl's sticking on Si(001) and Ge(001), with zero-point terms added and the lowest of our mechanisms for each, r²SCAN+rVV10 was off by 0.33 eV on average (98% of their mean size), and too low in each. On the same structures the error was 0.26 eV (77%) in HSE06-D3(BJ), 0.21 eV (62%) in rev-vdW-DF2, 0.19 eV (57%) in RPBE. An apparent activation energy of sticking is only a rough measure of the saddle's energy from the gas. RPBE has no dispersion term, so can put a state that dispersion binds, as it does a large adsorbed molecule, far too high. The methods' agreement is therefore also counted without it."}, {"for": ["(001)-2×1, at the two atoms of one dimer (bare Si and bare Ge)", "(110), at two bonded surface atoms (bare Si and bare Ge)"], "about": "Plane-wave PAW DFT on slabs in the DFT code, with no zero-point terms. A learned potential proposed the structures, r²SCAN+rVV10 converged them, and any other method is a single point on those. This sort of step missed our check against measurements. Against 3 measured activation energies of hydrides' and HCl's sticking on Si(001) and Ge(001), with zero-point terms added and the lowest of our mechanisms for each, r²SCAN+rVV10 was off by 0.33 eV on average (98% of their mean size), and too low in each. On the same structures the error was 0.26 eV (77%) in HSE06-D3(BJ), 0.21 eV (62%) in rev-vdW-DF2, 0.19 eV (57%) in RPBE. An apparent activation energy of sticking is only a rough measure of the saddle's energy from the gas. RPBE has no dispersion term, so can put a state that dispersion binds, as it does a large adsorbed molecule, far too high. The methods' agreement is therefore also counted without it. A value “on a cluster” is a hybrid's on the slab, corrected to the named method on a cluster that is cut from it, and so isn't independent of that hybrid's."}], "members": [{"member": "(001)-2×1 with rebonded SB steps, at two neighbouring rebonded atoms at a step's foot (bare Si and bare Ge)", "r²SCAN+rVV10": -2.4, "HSE06-D3(BJ)": -2.53, "rev-vdW-DF2": -2.33, "RPBE": -1.94}, {"member": "(001)-2×1, at the two atoms of one dimer (bare Si and bare Ge)", "r²SCAN+rVV10": -2.26, "CCSD(T) on a cluster": -2.35, "HSE06-D3(BJ)": -2.35, "rev-vdW-DF2": -1.99, "RPBE": -1.6, "ωB97M-V": -2.38}, {"member": "(110), at two bonded surface atoms (bare Si and bare Ge)", "note": "Its own record lists a doubt. Its reaction energy is for the product in which GeH₃ goes to the Ge atom and H to the Si atom, and its other values are for a path on which GeH₃ goes to the Si atom and H to the Ge atom.", "r²SCAN+rVV10": -2.2, "HSE06-D3(BJ)": -2.31, "rev-vdW-DF2": -1.91, "RPBE": -1.42}], "agreement": {"margin": 0.03, "all methods but RPBE and CCSD(T) on a cluster": {"on_each_member's_sign": {"agree": 3, "disagree": 0}, "on_each_pair's_order": {"agree": 3, "disagree": 0}}, "all methods": {"on_each_member's_sign": {"agree": 3, "disagree": 0}, "on_each_pair's_order": {"agree": 3, "disagree": 0}}, "HSE06-D3(BJ) against r²SCAN+rVV10": {"on_each_member's_sign": {"agree": 3, "disagree": 0}, "on_each_pair's_order": {"agree": 3, "disagree": 0}, "mean_difference": -0.11, "mean_absolute_difference_as_percent_of_the_mean_size": 4.8, "mean_absolute_difference_in_changes_between_members_as_percent_of_their_mean_size": 20.0}, "rev-vdW-DF2 against r²SCAN+rVV10": {"on_each_member's_sign": {"agree": 3, "disagree": 0}, "on_each_pair's_order": {"agree": 3, "disagree": 0}, "mean_difference": 0.21, "mean_absolute_difference_as_percent_of_the_mean_size": 9.2, "mean_absolute_difference_in_changes_between_members_as_percent_of_their_mean_size": 110.0}, "RPBE against r²SCAN+rVV10": {"on_each_member's_sign": {"agree": 3, "disagree": 0}, "on_each_pair's_order": {"agree": 3, "disagree": 0}, "mean_difference": 0.633, "mean_absolute_difference_as_percent_of_the_mean_size": 27.7, "mean_absolute_difference_in_changes_between_members_as_percent_of_their_mean_size": 160.0}}}]}